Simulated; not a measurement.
{"series": "one dangling bond's passivants (at H139, a dangling bond on Si, backed by three O) in a stack of SiO₂ on Si(001), by the passivant", "what_changes": "the passivant", "about": "These values are gathered from the members' own records, and the series may have further members that aren't given here. A pair of members is compared in the methods that have both. The methods disagree on it if two put it in opposite orders, each by more than any stated margin, and it's otherwise too close to tell if one is within that margin. Signs are counted likewise. A percentage is null where the mean size is within the margin. Agreement between methods doesn't show that they're right.", "quantities": [{"quantity": "the energy that passivation takes up, in eV, with atoms exchanged with their elements and the Fermi level at mid-gap in Si", "methods_and_checks": ["Plane-wave PAW DFT, with waves that fade out about a cutoff of 510 eV and end at 561, the one k-point (¼, ¼, ¼) and 0.01 eV of Gaussian smearing. The meta-GGA r²SCAN and the screened hybrid HSE06 each relaxed all the atoms, at a fixed lattice. The learned potential PET-MAD proposed the forms. Each defect is in its lowest held charge, and a group such as OH is whole unless a note says otherwise. A layer's band edges are calculated apart, in the same functional on a k-mesh, and lined up by the potential at its inner atoms. They are the bulk material's, and lack a thin layer's confinement, though a monolayer's are those of the lone sheet. A crystal's have r²SCAN's shift from spin–orbit coupling, which nothing else has, and a glass's lie in the tails of its bands. Against 10 measured activation energies of H₂'s reaction with dangling bonds and of the H's loss, with zero-point terms, HSE06 was 0.35 eV off on average (16% of their size). That missed our marks, but beat predicting no change between like cases. The others' mean misses were: HISS 0.36 eV (17%), r²SCAN 0.39 eV (18%). At the Si and Ge of a channel, its barriers counted from H₂ in the gas were on average 0.33 eV too low (21%), and its energies to free an H atom 0.48 eV too high (18%). Some of the measured barriers count from H₂ dissolved in the oxide, which could move that first error by 0.1 eV (6%) either way. Those are all in Si, SiGe, SiC or SiO₂, and no other material's, passivant's or step's energy was checked. r²SCAN's anharmonic X–H stretches were on average 2.6% from 12 measured ones, some of them on free surfaces. That failed our check, as it did no better between like cases than predicting no change. Against 10 measured levels of dangling bonds at Si and SiC under SiO₂, HSE06 was 0.58 eV off on average (28% of the gap). That failed our check, as it did no better between like cases than predicting no change. On Si its +1/0 levels were on average 0.31 eV too low (28%), and its 0/−1 levels 0.13 eV too high (12%). On SiC those of a C adatom over a second-layer C, which may not be the measured centre, were 2.01 eV too high (62%). Against 46 measured levels of main-group defects in bulk crystals, placed in the middle of such stacks' channels, HSE06 gave a value for 43, and was 0.13 eV off on average (7% of the gap). That missed our marks, but beat predicting no change between like cases. Against 24 measured levels of transition metals placed likewise, HSE06 was 0.18 eV off on average (13% of the gap). That passed our check. Against 9 measured levels in insulators, which are less surely assigned, HSE06 gave a value for 7, and was 0.54 eV off on average (8% of the insulator's calculated gap), mostly too low. That missed our marks, but beat predicting no change between like cases. Against 36 measured valence offsets at insulators, HSE06 was 0.73 eV off on average (36% of their size), mostly too low. That missed our marks, but beat predicting no change between like cases. HSE06's isotropic hyperfine couplings were a median of 22% from 9 measured ones. That missed our marks, but beat predicting no change between like cases. For SiO₂ on Si(001), the HSE06 barrier for holes from Si into amorphous SiO₂, as a mean over its interfaces, is 0.74 eV (17%) under the median of 4 laboratories' measurements. For SiO₂ on Si(001), the HSE06 barrier for electrons from the valence edge of Si into amorphous SiO₂, as a mean over its interfaces, is 0.49 eV (12%) under the median of 2 laboratories' measurements."], "members": [{"member": "Al in place of the Si", "HSE06": -1.7, "HISS": -1.78, "r²SCAN": -1.66}, {"member": "As in place of the Si", "HSE06": 1.61, "HISS": 1.8, "r²SCAN": 1.77}, {"member": "B in place of the Si", "HSE06": -1.31, "HISS": -1.23, "r²SCAN": -1.13}, {"member": "Br", "note": "The stack was built round an H atom at this site, so a larger passivant may have less room than one that was there as the insulator grew.", "HSE06": -3.12, "HISS": -3.23, "r²SCAN": -3.24}, {"member": "CH₃", "note": "The stack was built round an H atom at this site, so a larger passivant may have less room than one that was there as the insulator grew.", "HSE06": -3.1, "HISS": -3.26, "r²SCAN": -3.07}, {"member": "Cl", "note": "The stack was built round an H atom at this site, so a larger passivant may have less room than one that was there as the insulator grew.", "HSE06": -3.69, "HISS": -3.83, "r²SCAN": -3.8}, {"member": "F", "note": "The stack was built round an H atom at this site, so a larger passivant may have less room than one that was there as the insulator grew.", "HSE06": -6.24, "HISS": -6.52, "r²SCAN": -6.28}, {"member": "H", "HSE06": -2.02, "HISS": -2.08, "r²SCAN": -1.96}, {"member": "NH₂", "note": "The stack was built round an H atom at this site, so a larger passivant may have less room than one that was there as the insulator grew.", "HSE06": -3.79, "HISS": -4.02, "r²SCAN": -3.77}, {"member": "O", "note": "At mid-gap HSE06 has the charge 0 when bare, and −1 with the passivant. The stack was built round an H atom at this site, so a larger passivant may have less room than one that was there as the insulator grew. With the passivant: In HSE06's charge −1 one of the stack's own H atoms has left its bond (O140–H141), which makes another defect. Its energy and levels include that reaction.", "HSE06": -3.82, "HISS": -3.93, "r²SCAN": -4.01}, {"member": "OH", "note": "The stack was built round an H atom at this site, so a larger passivant may have less room than one that was there as the insulator grew.", "HSE06": -5.73, "HISS": -6.02, "r²SCAN": -5.72}, {"member": "P in place of the Si", "HSE06": 0.65, "HISS": 0.77, "r²SCAN": 0.86}, {"member": "S", "note": "At mid-gap HSE06 has the charge 0 when bare, and −1 with the passivant. The stack was built round an H atom at this site, so a larger passivant may have less room than one that was there as the insulator grew.", "HSE06": -1.51, "HISS": -1.53, "r²SCAN": -1.68}, {"member": "SH", "note": "The stack was built round an H atom at this site, so a larger passivant may have less room than one that was there as the insulator grew.", "HSE06": -2.77, "HISS": -2.91, "r²SCAN": -2.75}, {"member": "Sb in place of the Si", "HSE06": 1.33, "HISS": 1.5, "r²SCAN": 1.33}], "agreement": {"margin": 0.05, "all methods": {"on_each_member's_sign": {"agree": 15, "disagree": 0}, "on_each_pair's_order": {"agree": 101, "disagree": 1, "too_close_to_tell": 3}}, "HISS against HSE06": {"on_each_member's_sign": {"agree": 15, "disagree": 0}, "on_each_pair's_order": {"agree": 103, "disagree": 0, "too_close_to_tell": 2}, "mean_difference": -0.0707, "mean_absolute_difference_as_percent_of_the_mean_size": 5.1, "mean_absolute_difference_in_changes_between_members_as_percent_of_their_mean_size": 6.7}, "r²SCAN against HSE06": {"on_each_member's_sign": {"agree": 15, "disagree": 0}, "on_each_pair's_order": {"agree": 101, "disagree": 0, "too_close_to_tell": 4}, "mean_difference": 0.00667, "mean_absolute_difference_as_percent_of_the_mean_size": 3.2, "mean_absolute_difference_in_changes_between_members_as_percent_of_their_mean_size": 5.2}}}, {"quantity": "the binding energy against the free atoms or radicals, in eV, with the Fermi level at mid-gap in Si", "methods_and_checks": ["Plane-wave PAW DFT, with waves that fade out about a cutoff of 510 eV and end at 561, the one k-point (¼, ¼, ¼) and 0.01 eV of Gaussian smearing. The meta-GGA r²SCAN and the screened hybrid HSE06 each relaxed all the atoms, at a fixed lattice. The learned potential PET-MAD proposed the forms. Each defect is in its lowest held charge, and a group such as OH is whole unless a note says otherwise. A layer's band edges are calculated apart, in the same functional on a k-mesh, and lined up by the potential at its inner atoms. They are the bulk material's, and lack a thin layer's confinement, though a monolayer's are those of the lone sheet. A crystal's have r²SCAN's shift from spin–orbit coupling, which nothing else has, and a glass's lie in the tails of its bands. Against 10 measured activation energies of H₂'s reaction with dangling bonds and of the H's loss, with zero-point terms, HSE06 was 0.35 eV off on average (16% of their size). That missed our marks, but beat predicting no change between like cases. The others' mean misses were: HISS 0.36 eV (17%), r²SCAN 0.39 eV (18%). At the Si and Ge of a channel, its barriers counted from H₂ in the gas were on average 0.33 eV too low (21%), and its energies to free an H atom 0.48 eV too high (18%). Some of the measured barriers count from H₂ dissolved in the oxide, which could move that first error by 0.1 eV (6%) either way. Those are all in Si, SiGe, SiC or SiO₂, and no other material's, passivant's or step's energy was checked. r²SCAN's anharmonic X–H stretches were on average 2.6% from 12 measured ones, some of them on free surfaces. That failed our check, as it did no better between like cases than predicting no change. Against 10 measured levels of dangling bonds at Si and SiC under SiO₂, HSE06 was 0.58 eV off on average (28% of the gap). That failed our check, as it did no better between like cases than predicting no change. On Si its +1/0 levels were on average 0.31 eV too low (28%), and its 0/−1 levels 0.13 eV too high (12%). On SiC those of a C adatom over a second-layer C, which may not be the measured centre, were 2.01 eV too high (62%). Against 46 measured levels of main-group defects in bulk crystals, placed in the middle of such stacks' channels, HSE06 gave a value for 43, and was 0.13 eV off on average (7% of the gap). That missed our marks, but beat predicting no change between like cases. Against 24 measured levels of transition metals placed likewise, HSE06 was 0.18 eV off on average (13% of the gap). That passed our check. Against 9 measured levels in insulators, which are less surely assigned, HSE06 gave a value for 7, and was 0.54 eV off on average (8% of the insulator's calculated gap), mostly too low. That missed our marks, but beat predicting no change between like cases. Against 36 measured valence offsets at insulators, HSE06 was 0.73 eV off on average (36% of their size), mostly too low. That missed our marks, but beat predicting no change between like cases. HSE06's isotropic hyperfine couplings were a median of 22% from 9 measured ones. That missed our marks, but beat predicting no change between like cases. For SiO₂ on Si(001), the HSE06 barrier for holes from Si into amorphous SiO₂, as a mean over its interfaces, is 0.74 eV (17%) under the median of 4 laboratories' measurements. For SiO₂ on Si(001), the HSE06 barrier for electrons from the valence edge of Si into amorphous SiO₂, as a mean over its interfaces, is 0.49 eV (12%) under the median of 2 laboratories' measurements."], "members": [{"member": "Br", "note": "The stack was built round an H atom at this site, so a larger passivant may have less room than one that was there as the insulator grew.", "HSE06": 4.25, "HISS": 4.29, "r²SCAN": 4.39}, {"member": "CH₃", "note": "The stack was built round an H atom at this site, so a larger passivant may have less room than one that was there as the insulator grew.", "HSE06": 4.21, "HISS": 4.25, "r²SCAN": 4.17}, {"member": "Cl", "note": "The stack was built round an H atom at this site, so a larger passivant may have less room than one that was there as the insulator grew.", "HSE06": 4.99, "HISS": 5.03, "r²SCAN": 5.1}, {"member": "F", "note": "The stack was built round an H atom at this site, so a larger passivant may have less room than one that was there as the insulator grew.", "HSE06": 7.02, "HISS": 7.17, "r²SCAN": 7.13}, {"member": "H", "HSE06": 4.29, "HISS": 4.35, "r²SCAN": 4.29}, {"member": "NH₂", "note": "The stack was built round an H atom at this site, so a larger passivant may have less room than one that was there as the insulator grew.", "HSE06": 5.27, "HISS": 5.37, "r²SCAN": 5.25}, {"member": "O", "note": "At mid-gap HSE06 has the charge 0 when bare, and −1 with the passivant. The stack was built round an H atom at this site, so a larger passivant may have less room than one that was there as the insulator grew. With the passivant: In HSE06's charge −1 one of the stack's own H atoms has left its bond (O140–H141), which makes another defect. Its energy and levels include that reaction.", "HSE06": 6.53, "HISS": 6.46, "r²SCAN": 6.84}, {"member": "OH", "note": "The stack was built round an H atom at this site, so a larger passivant may have less room than one that was there as the insulator grew.", "HSE06": 6.12, "HISS": 6.25, "r²SCAN": 6.17}, {"member": "S", "note": "At mid-gap HSE06 has the charge 0 when bare, and −1 with the passivant. The stack was built round an H atom at this site, so a larger passivant may have less room than one that was there as the insulator grew.", "HSE06": 4.35, "HISS": 4.22, "r²SCAN": 4.63}, {"member": "SH", "note": "The stack was built round an H atom at this site, so a larger passivant may have less room than one that was there as the insulator grew.", "HSE06": 4.11, "HISS": 4.15, "r²SCAN": 4.19}], "agreement": {"margin": 0.05, "all methods": {"on_each_member's_sign": {"agree": 10, "disagree": 0}, "on_each_pair's_order": {"agree": 39, "disagree": 3, "too_close_to_tell": 3}}, "HISS against HSE06": {"on_each_member's_sign": {"agree": 10, "disagree": 0}, "on_each_pair's_order": {"agree": 40, "disagree": 2, "too_close_to_tell": 3}, "mean_difference": 0.04, "mean_absolute_difference_as_percent_of_the_mean_size": 1.6, "mean_absolute_difference_in_changes_between_members_as_percent_of_their_mean_size": 7.7}, "r²SCAN against HSE06": {"on_each_member's_sign": {"agree": 10, "disagree": 0}, "on_each_pair's_order": {"agree": 42, "disagree": 0, "too_close_to_tell": 3}, "mean_difference": 0.102, "mean_absolute_difference_as_percent_of_the_mean_size": 2.2, "mean_absolute_difference_in_changes_between_members_as_percent_of_their_mean_size": 11.1}}}]}